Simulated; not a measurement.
{"formula": "Ba2Sr6Ca3", "space_group": "R-3m", "property": "surface energy and work function", "of": {"face": "(0 0 0 1)", "termination": "Sr, with Ba at 3.64 Å beneath it as cut"}, "method": {"name": "r²SCAN on a slab", "program": "dft", "known_error": "In our r²SCAN tests on four faces of Fe and Ni, work functions were 0.25 to 1.0 eV too low, and Fe's mean surface energy matched measurement; other magnets' are untested."}, "notes": ["The slab was started in the crystal's magnetic order, and no other was tried at the face.", "The surface stress is rough: in our test on one face of a metal, it went from 0.8 to 1.9 N/m with the mesh and the thickness.", "The cut breaks 19.1 Sr–Sr (4.28 Å) bonds per nm², for the two new faces together.", "The slab is bare and stoichiometric. A learned potential (PET-OMat) chose its cut and starting positions, from which r²SCAN relaxed it. A reconstruction may have been missed, and no other thickness was tried."], "caution": "Some of these results are doubtful; see the notes after them.", "structure": {"cell": {"a": 4.263, "c": 114.671}, "sites": [["Ba", "6c", 0, 0, 0.453], ["Sr", "6c", 0, 0, 0.0874], ["Sr", "6c", 0, 0, 0.1819], ["Sr", "6c", 0, 0, 0.3624], ["Ca", "3a", 0, 0, 0], ["Ca", "6c", 0, 0, 0.2753]], "relaxed_in": "r²SCAN", "starting_structure": "a calculated one from the Alexandria database", "slab": {"atoms": 22, "thickness_A": 76.4, "surface_cell": {"a": 4.26, "b": 4.26, "gamma": 120.0}}}, "values": {"surface_energy_J_per_m2": 0.35, "work_function_eV": 2.76, "tensile_surface_stress_averaged_over_directions_N_per_m": 0.1, "outer_atoms_move_out_from_slab_middle_A": {"Sr": -0.06}}, "ground_state": {"method": "r²SCAN", "program": "dft", "energy_above_hull_meV_per_atom": 27, "magnetic_order": "antiferromagnetic"}, "notes_on_the_results": {"notes": ["The atoms of so soft a crystal can stay where the learned potential left them, with forces under the limit, so the outer atoms' moves are unsure.", "The remaining notes are on the crystal's structure and ground state.", "DFT often gives a metal weak moments that the real one lacks, so this one's may not be real."]}, "run_times": {"this_property": ["The learned potential PET-OMat, first guess at the structure, which DFT may not use (22 atoms): 7 s on 4 vCPUs (AMD EPYC).", "The learned potential PET-OMat, screening and relaxations of candidate slabs, 4 runs: from 64 s (at most 96 atoms, 1 face) to 3.7 min (at most 96 atoms, 11 faces) on 16 vCPUs, summing to 8.6 min.", "r²SCAN relaxation in a fixed cell (22 atoms, 81 k-points, spin-polarised, cell with vacuum, 4 steps): 11 min on 16 vCPUs (Intel Xeon).", "r²SCAN relaxation in a fixed cell, 4 runs (66 atoms, 9 k-points, spin-polarised, cell with vacuum): from 11 min (4 steps) to 49 min (5 steps) on 32 vCPUs (Intel Xeon), summing to 92 min.", "r²SCAN single point, 5 runs (spin-polarised): from 5.6 min (22 atoms, 169 k-points, cell with vacuum) to 25 min (66 atoms, 13 k-points, cell with vacuum) on 16 vCPUs, summing to 65 min.", "r²SCAN single point (66 atoms, 13 k-points, spin-polarised, cell with vacuum): 15 min on 32 vCPUs (Intel Xeon).", "r²SCAN single point, with its SCF unconverged, 2 runs (66 atoms, 13 k-points, spin-polarised, cell with vacuum): 3.5 to 7.5 h each on 32 vCPUs (Intel Xeon).", "r²SCAN single point, out of memory (66 atoms, 13 k-points, spin-polarised, cell with vacuum): 4 s on 32 vCPUs (Intel Xeon).", "Together these used 433 vCPU-hours.", "These runs were for 4 cuts of its faces together."]}}